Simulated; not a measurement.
{"formula": "Eu4Mg3H14", "space_group": "P-62m", "property": "magnetocrystalline anisotropy and orbital moments", "method": {"name": "r²SCAN with spin–orbit coupling, by second variation with a local stand-in for r²SCAN's exchange–correlation kernel in the spins' response, and then self-consistently", "program": "dft", "known_error": "On insulators of Gd and Eu in our tests, the results that passed our checks missed the measured anisotropy by up to 0.4 meV for each such atom."}, "notes": ["These values belong to the calculated collinear order, which may well not be the real one, and another order would have others.", "The finest k-mesh has 800 points, with 141 empty bands and a smearing of 0.05 eV.", "An element's sites are numbered as they come in the structure.", "The remaining notes are on the crystal's structure and ground state.", "r²SCAN can make the volume of a compound of divalent Eu 5% too small.", "r²SCAN puts europium's filled 4f states too high, so the real gap may be much wider than r²SCAN's.", "r²SCAN can choose the wrong magnetic order, or give one to a crystal that really has none."], "values": {}, "structure": {"cell": {"a": 6.406, "c": 7.007}, "sites": [["Eu", "2c", "1/3", "2/3", 0], ["Eu", "2e", 0, 0, 0.2379], ["Mg", "3g", 0.4564, 0, 0.5], ["H", "2d", "1/3", "2/3", 0.5], ["H", "3f", 0.7354, 0, 0], ["H", "3g", 0.7659, 0, 0.5], ["H", "6i", 0.3884, 0, 0.2306]], "relaxed_in": "r²SCAN", "starting_structure": "a guess, made by putting other elements into another crystal's structure, and relaxing or resizing it with learned potentials"}, "ground_state": {"method": "r²SCAN", "program": "dft", "energy_above_hull_meV_per_atom": 3, "magnetic_order": "ferromagnetic"}, "notes_on_the_results": {"notes": ["None of the figures below is given as a value, since in r²SCAN Eu's f shell has an orbital moment of 0.11 μB against its spin, so it isn't just half filled, and semilocal functionals misjudge f levels that lie so near the Fermi level.", "Spin–orbit coupling is added to the collinear state by second variation, and then self-consistently. In r²SCAN the spin moments within atomic spheres are Eu1 6.64, Eu2 6.59 μB. The net spin moment gives μ₀M = 1.31 T. Without spin–orbit coupling, and on a rough k-mesh, the gap is about 0.7 eV. With the coupling, the narrowest in the self-consistent runs is 0.47 eV.", "The spins come out lying in the plane at right angles to c. Along c they cost 0.307 meV per magnetic atom more, so K = −0.79 MJ/m³, to within about 0.01 from the k-points and their smearing.", "Orbital moments within atomic spheres, in second variation, with the spins along c and then along a, and positive where parallel to the atom's spin: Eu1 −0.091 and −0.075; Eu2 −0.087 and −0.107 μB."]}, "run_times": {"this_property": ["r²SCAN single point with force-theorem magnetic anisotropy, 2 runs (21 atoms, 100 k-points, spin-polarised): 62 s and 2.4 min (800-point k-mesh for the non-self-consistent bands) on 16 vCPUs (Intel Xeon).", "pymatgen, Ewald sums of magnetic dipoles: 2 s on 4 vCPUs (AMD EPYC).", "r²SCAN+SOC single point, 6 runs (21 atoms): from 57 s (100 k-points) to 18 min (800 k-points) on 16 vCPUs, summing to 44 min.", "Together these used 13 vCPU-hours."]}}